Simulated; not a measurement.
{"formula": "W", "space_group": "Im-3m", "property": "dilute substitutional solute", "of": {"solute": "Ga"}, "method": {"name": "r²SCAN supercell, relaxed in a fixed cell and corrected for its strain", "program": "dft", "known_error": "In pure non-magnetic metals, plain r²SCAN missed 22 measured heats of solution by 0.13 eV on average and up to 0.5, 32 changes of volume by 0.6 Å³ and up to 3.8, with transition metals' the worst, and 18 bindings with a vacancy by 0.07 eV and up to 0.2, and all three heats at saturation were 0.3 to 0.7 eV too high."}, "notes": ["One atom of Ga took the place of one of W in a supercell of 54 atoms that repeats every 9.5 Å, and the atoms were relaxed in the fixed cell.", "No site between the atoms was calculated. Each relaxation kept its starting symmetry, so a lower form with less would have been missed. Zero-point motion and the entropy of vibrations are left out.", "The values leave out spin–orbit coupling."], "structure": {"cell": {"a": 3.169}, "sites": [["W", "2a", 0, 0, 0]], "relaxed_in": "r²SCAN", "starting_structure": "a measured one from the Crystallography Open Database"}, "values": {"replaces": "W", "heat_of_solution_from_its_element_eV": 0.72, "heat_of_solution_at_saturation_eV": 0.83, "change_of_volume_Å3_per_solute_atom": -1.3, "strongest_binding_with_a_neighbouring_vacancy_eV": 0.43}, "ground_state": {"method": "r²SCAN", "program": "dft", "energy_above_hull_meV_per_atom": 0, "magnetic_order": "none"}, "notes_on_the_results": {"notes": ["Its heat of solution is 0.72 eV, counted from α-Ga (space group Cmce). At saturation the heat is 0.83 eV, with a chemical potential, counted from the element at 0 K, of −0.11 eV for Ga, in equilibrium with solid WGa₄ (structure by analogy). That heat depends on how stable solid WGa₄ really is, for which only a predicted structure was used. The higher that is, the less dissolves.", "Relaxing moves the nearest atoms: 14 W by 0.01 Å outwards on average. By the cell's stress and the host's bulk modulus, each atom of Ga would shrink the crystal by 1.3 Å³, or 8% of a mean atom's volume. No moment was put on the solute.", "Its binding energy with a vacancy of W at 2.74 Å is 0.43 eV, so they attract. There the Ga moves 0.26 Å towards the empty site. With other neighbours it is −0.15 eV for W at 3.17 Å. Each is counted from the solute and the vacancy in cells of their own, with every cell corrected for its strain."]}, "run_times": {"this_property": ["Choice of a supercell: 3 s on 16 vCPUs (Intel Xeon).", "r²SCAN single point, 3 runs (1 atom, 24×24×24 k-mesh): 5 s each on 4 vCPUs (AMD EPYC), summing to 15 s.", "r²SCAN single point, 8 runs: from 24 s (54 atoms, 3×3×3 k-mesh, spin-polarised) to 2.6 min (53 atoms, 256 k-points) on 16 vCPUs (AMD EPYC), summing to 8.5 min.", "r²SCAN relaxation in a fixed cell, 8 runs (3×3×3 k-mesh): from 15 s (54 atoms, 4 steps) to 42 s (53 atoms, 5 steps) on 16 vCPUs (AMD EPYC), summing to 3.6 min.", "Together these used 3.3 vCPU-hours.", "Its runs, timed or not, include those on the perfect crystal, but not any shared ones behind its elements' energies and its competing phases."]}}